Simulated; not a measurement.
{"formula": "Mg2AgAuAs2", "space_group": "Pm", "property": "Mössbauer parameters", "of": {"nucleus": "197Au"}, "method": {"name": "r²SCAN", "program": "dft", "known_error": "Those of linear gold(I) were 11 to 38% too small, and those of square-planar gold(III) up to 1.9 mm/s off, most of all where the measured one is near zero."}, "notes": ["Spin–orbit coupling is left out, which can move the gradients at and beside Au. In our tests it moved some heavy elements' by next to nothing, and Bi's in Bi₂Se₃ by over half.", "The line was fitted to shifts from −1.47 to +2.45 mm/s, so one outside that range may be further off."], "caution": "Some of these results are doubtful; see the notes after them.", "structure": {"cell": {"a": 7.615, "b": 4.412, "c": 14.589, "beta": 100.21}, "sites": [["Mg", "1a", 0, 0, 0], ["Mg", "1a", 0.2472, 0, 0.7512], ["Mg", "1a", 0.4955, 0, 0.4989], ["Mg", "1a", 0.7488, 0, 0.2509], ["Mg", "1b", 0.0053, 0.5, 0.5034], ["Mg", "1b", 0.2516, 0.5, 0.253], ["Mg", "1b", 0.5012, 0.5, 0.9991], ["Mg", "1b", 0.7549, 0.5, 0.7521], ["Ag", "1a", 0.063, 0, 0.1888], ["Ag", "1a", 0.5629, 0, 0.6884], ["Ag", "1a", 0.8134, 0, 0.4396], ["Ag", "1b", 0.5621, 0.5, 0.188], ["Au", "1a", 0.3134, 0, 0.9386], ["Au", "1b", 0.0646, 0.5, 0.6895], ["Au", "1b", 0.3129, 0.5, 0.439], ["Au", "1b", 0.8142, 0.5, 0.9387], ["As", "1a", 0.123, 0, 0.376], ["As", "1a", 0.3755, 0, 0.1275], ["As", "1a", 0.6256, 0, 0.8752], ["As", "1a", 0.8737, 0, 0.6261], ["As", "1b", 0.127, 0.5, 0.8769], ["As", "1b", 0.3795, 0.5, 0.6278], ["As", "1b", 0.6291, 0.5, 0.3764], ["As", "1b", 0.8765, 0.5, 0.1278]], "relaxed_in": "r²SCAN", "starting_structure": "a calculated one from the Open Quantum Materials Database"}, "values": {"sites": {"Au1": {"isomer_shift_mm_per_s": null, "quadrupole_splitting_mm_per_s": 0.06, "Vzz_1e21_V_per_m2": 0.56, "asymmetry": 0.18, "Vzz_axis": "at 46° to its shortest bond (to Mg)"}, "Au2": {"isomer_shift_mm_per_s": null, "quadrupole_splitting_mm_per_s": 0.11, "Vzz_1e21_V_per_m2": 0.99, "asymmetry": 0.44, "Vzz_axis": "along b"}, "Au3": {"isomer_shift_mm_per_s": null, "quadrupole_splitting_mm_per_s": 0.09, "Vzz_1e21_V_per_m2": 0.76, "asymmetry": 0.7, "Vzz_axis": "at 18° to its shortest bond (to Mg)"}, "Au4": {"isomer_shift_mm_per_s": null, "quadrupole_splitting_mm_per_s": 0.05, "Vzz_1e21_V_per_m2": 0.51, "asymmetry": 0.14, "Vzz_axis": "along b"}}}, "ground_state": {"method": "r²SCAN", "program": "dft", "energy_above_hull_meV_per_atom": 126, "magnetic_order": "none"}, "notes_on_the_results": {"notes": ["The parameters are for atoms at rest. Velocities are for the γ ray of 77.3 keV. The splitting has the sign of eQVzz, for the ground level's tabulated quadrupole moment Q of +547 mb (Stone, IAEA, INDC(NDS)-0833, 2021). A site's number counts its element's sites in the structure's order.", "At Au1 the isomer shift comes out as +2.92 mm/s.", "At Au1, a coarser mesh of k-points changes the quadrupole splitting by 0.01 mm/s.", "At Au2 the isomer shift comes out as +2.93 mm/s.", "At Au3 the isomer shift comes out as +2.88 mm/s.", "At Au3, a coarser mesh of k-points changes the quadrupole splitting by 0.01 mm/s.", "At Au4 the isomer shift comes out as +2.95 mm/s.", "At Au4, a coarser mesh of k-points changes the quadrupole splitting by 0.01 mm/s.", "By Löwdin's projections in the DFT code, Au1's d orbitals hold 9.72 electrons, and dxy + dx²−y² − (dxz + dyz)/2 − dz² is 0.00, with z along the axis of Vzz; Au2's d orbitals hold 9.73 electrons, and dxy + dx²−y² − (dxz + dyz)/2 − dz² is 0.00, with z along the axis of Vzz; Au3's d orbitals hold 9.73 electrons, and dxy + dx²−y² − (dxz + dyz)/2 − dz² is 0.00, with z along the axis of Vzz. These counts move charge from anions to cations, so they compare only between sites with like neighbours, and to about 0.03 electron. A positive imbalance makes Vzz more positive, but uneven p orbitals, which aren't counted, often outweigh it.", "The isomer shift is against a source in Pt, from the density at the nucleus by a straight line that is fitted to the measured shifts of 12 sites. It misses those by nearly a fifth of their range, so the shift isn't given as a value.", "The remaining notes are on the crystal's structure and ground state.", "The ground state's bands, in r²SCAN, touch or overlap only slightly, and that functional can close a real gap."]}, "run_times": {"this_property": ["r²SCAN single point with electric field gradients (24 atoms, 420 k-points): 3.3 min on 16 vCPUs (Intel Xeon).", "r²SCAN single point with electric field gradients on a coarser k-mesh as a check (24 atoms, 210 k-points): 2.0 min on 16 vCPUs (Intel Xeon).", "r²SCAN single point (24 atoms, 210 k-points): 62 s on 16 vCPUs (AMD EPYC).", "Together these used 1.7 vCPU-hours."]}}